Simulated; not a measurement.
{"formula": "SbNSe", "space_group": "P2_1/c", "property": "relaxed structure and formation energy", "method": {"name": "r²SCAN+rVV10", "program": "dft", "known_error": "On layered crystals in our tests, it missed measured formation enthalpies by 0.08 eV per atom and volumes by 1.9% on average. Its competing phases and elements may have used any of our builds. Put on one zero, their energies agreed within 0.13 meV per atom in nine of ten, but about one magnetic run in fifty ended in another state."}, "notes": ["The values with spin–orbit coupling rest on a further run, with no atom moved. All the others leave it out.", "The hull is built from a list of measured and predicted phases of these elements, in the same method. Most of those were relaxed by a learned potential and then loosely by DFT, which in a few left the potential's cell as it was.", "The formation energy is relative to rhombohedral Sb, N₂ molecules and trigonal Se.", "Our list of phases has no other structure of this formula, so none was compared.", "The gap in r²SCAN+rVV10 is typically 20 to 30% too narrow, by our tests.", "With spin–orbit coupling a gap in r²SCAN+rVV10 is usually too narrow, so it needn't be nearer the real one than the gap without."], "structure": {"cell": {"a": 8.818, "b": 5.057, "c": 8.945, "beta": 93.72}, "sites": [["Sb", "4e", 0.0904, 0.1725, 0.1017], ["N", "4e", 0.4762, -0.0183, 0.054], ["Se", "4e", 0.1656, 0.6867, 0.8058]], "relaxed_in": "r²SCAN+rVV10", "before_relaxation": {"source": "a calculated one from the Alexandria database", "space_group": "P2_1/c", "cell": {"a": 10.044, "b": 5.036, "c": 9.135, "beta": 92.68}, "sites": [["Sb", "4e", 0.0808, 0.1747, 0.1001], ["N", "4e", 0.4574, 0.0135, 0.0361], ["Se", "4e", 0.1471, 0.6864, 0.8052]]}}, "values": {"formation_energy_eV_per_atom": -0.081, "energy_above_hull_meV_per_atom": 95, "cohesive_energy_eV_per_atom": 3.51, "band_gap_eV": 1.41, "gap_is_direct": false, "least_direct_gap_eV": 1.69, "density_g_per_cm3": 3.58, "volume_Å3_per_atom": 33.17, "magnetic_order": "none", "formation_energy_with_spin_orbit_eV_per_atom": -0.079, "band_gap_with_spin_orbit_eV": 1.3, "least_direct_gap_with_spin_orbit_eV": 1.67, "dimensions_of_bonding": 2, "is_polar": false, "nearest_neighbours_Å": {"N–N": 1.09, "Sb–Se": 2.55}, "neighbours": {"Sb": "2 Se at 2.55 and 2.63 Å (99° apart) and 1 Sb at 2.92 Å [3 more Se at 3.70 to 3.80 Å]", "N": "1 N at 1.09 Å", "Se": "2 Sb at 2.55 and 2.63 Å (103° apart)"}, "lowest_mixture_of_other_formulas": [{"formula": "Sb2Se3", "space_group": "Pnma", "share_of_atoms": 0.556, "formation_energy_eV_per_atom": -0.289, "structure_is_from": "the Materials Project"}, {"formula": "N2", "space_group": "P4_2/mnm", "share_of_atoms": 0.333, "formation_energy_eV_per_atom": -0.047, "structure_is_from": "the Materials Project"}, {"formula": "Sb", "share_of_atoms": 0.111}], "energy_above_that_mixture_meV_per_atom": 95}, "notes_on_the_results": {"notes": ["DFT reaches this structure both by itself and after a learned potential has taken the relaxation's first steps. No distortion of lower symmetry was looked for, except any that an order of spins or orbitals brings, so the crystal may be unstable against one.", "The strongest bonds, judged by their lengths, form layers and separate N₂ groups, and the shortest contact between those is Sb–N at 3.59 Å.", "No moments survive from a start with parallel spins.", "The band gap is indirect, from the zone-boundary point k = (0.5, 0.5, −0.5) to the zone-boundary point k = (0.5, 0, 0). The least direct gap lies at a point near k = (0, 0.25, 0). Here k is in the reciprocal axes of the conventional cell."]}, "run_times": {"relaxation_and_ground_state": ["The learned potential PET-MAD, first guess at the structure, which DFT may not use (12 atoms): 19 s on 4 vCPUs (AMD EPYC).", "r²SCAN+rVV10 single point, 3 runs (12 atoms): from 7 s (18 k-points) to 17 s (24 k-points, spin-polarised) on 4 vCPUs (AMD EPYC), summing to 39 s.", "r²SCAN+rVV10 relaxation, 5 runs (12 atoms): from 6 s (18 k-points, 2 steps) to 29 s (24 k-points, 20 steps) on 16 vCPUs (AMD EPYC), summing to 89 s.", "r²SCAN+rVV10 single point with band energies (12 atoms, 24 k-points, bands at 47 k-points): 8 s on 16 vCPUs (AMD EPYC).", "r²SCAN+rVV10 single point with band energies, 3 runs (12 atoms, 24 k-points): from 10 s (bands at 6 k-points) to 15 s (bands at 19 k-points) on 4 vCPUs (AMD EPYC), summing to 36 s.", "r²SCAN+rVV10+SOC single point with band energies, 2 runs (12 atoms, 18 k-points): 10 s (with a search for the band edges over many further k-points) and 14 s (bands at 13 k-points) on 16 vCPUs (AMD EPYC).", "Together these used 39 vCPU-minutes."]}}